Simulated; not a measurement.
{"formula": "FrGdTe2", "space_group": "R-3m", "property": "electric field gradients and quadrupole couplings", "method": {"name": "r²SCAN+rVV10", "program": "dft", "known_error": "In our tests on 74 crystals, none a known magnet or with a U, 83 quadrupole couplings lay typically 10% from the measured ones, but small ones can be far off, and in four salts with nearly degenerate d orbitals Fe's Mössbauer splittings were mostly 1.6 to 3 times too large."}, "notes": ["The gradients are for atoms at rest. Vzz is the tensor's principal value of largest size. A coupling is the size of eQVzz/h, for the isotope's tabulated quadrupole moment Q (Stone, IAEA, INDC(NDS)-0833, 2021).", "Spin–orbit coupling is left out, which can move the gradients at and beside Gd and Te. In our tests it moved some heavy elements' by next to nothing, and Bi's in Bi₂Se₃ by over half.", "The gradient at Gd is less sure than the known error says: in our tests on three metals, Gd's was 0.4 to 1.6 times the measured one.", "We haven't compared a gradient at Fr with measurement, so the known error doesn't cover it.", "The gradients are those of the magnetic state, whose order, uneven filling of the orbitals or slight distortion can give a site a gradient or an asymmetry that the structure's symmetry forbids. Where it makes a site's atoms differ, the largest is given. An NQR line leaves out the hyperfine field of that order, which would split it.", "The remaining notes are on the crystal's structure and ground state.", "Nearly all the compounds of Fr from which the hull is built are copies of like elements' compounds, so a missing competing phase is likelier than usual.", "The gap in r²SCAN+rVV10 is typically 20 to 30% too narrow, by our tests.", "With spin–orbit coupling a gap in r²SCAN+rVV10 is usually too narrow, so it needn't be nearer the real one than the gap without.", "r²SCAN+rVV10 can choose the wrong magnetic order, or give one to a crystal that really has none."], "values": {"sites": {"Fr": {"Vzz_1e21_V_per_m2": -27.5, "asymmetry": 0.0}, "Gd": {"Vzz_1e21_V_per_m2": 1.23, "asymmetry": 0.05, "Vzz_axis": "along c", "isotope": "155Gd", "quadrupole_coupling_size_MHz": 37.7, "highest_NQR_line_MHz": 18.9}, "Te": {"Vzz_1e21_V_per_m2": -0.127, "asymmetry": 0.24}}}, "structure": {"cell": {"a": 4.547, "c": 27.097}, "sites": [["Fr", "3a", 0, 0, 0], ["Gd", "3b", 0, 0, 0.5], ["Te", "6c", 0, 0, 0.2296]], "relaxed_in": "r²SCAN+rVV10", "starting_structure": "a guess, made by putting other elements into another crystal's structure, with its cell estimated from like compounds, by learned potentials and a fit to DFT's volumes"}, "ground_state": {"method": "r²SCAN+rVV10", "program": "dft", "energy_above_hull_meV_per_atom": 0, "magnetic_order": "antiferromagnetic"}, "run_times": {"this_property": ["r²SCAN+rVV10 single point with electric field gradients (8 atoms, 128 k-points, spin-polarised): 24 s on 16 vCPUs (AMD EPYC)."]}}